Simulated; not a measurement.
{"formula": "C3H12Ga2N2Se7", "space_group": "P2_1", "property": "electric field gradients and quadrupole couplings", "method": {"name": "r²SCAN+rVV10", "program": "dft", "known_error": "In our tests on 74 crystals, 83 quadrupole couplings of various elements lay typically 10% from the measured ones, and within 25% four times in five, though small ones can be far off."}, "notes": ["The gradients are for atoms at rest. Vzz is the tensor's principal value of largest size. A coupling is the size of eQVzz/h, for the isotope's tabulated quadrupole moment Q (Stone, IAEA, INDC(NDS)-0833, 2021). A site's number counts its element's sites in the structure's order.", "Our tests had no ²H, and no ¹⁴N in a molecule. Where water or a CH₃, NH₃ or NH₄ group turns, a measured coupling is an average, and can be far smaller.", "The remaining notes are on the crystal's structure and ground state.", "The gap in r²SCAN+rVV10 is typically 20 to 30% too narrow, by our tests."], "caution": "Some of these results are doubtful; see the notes after them.", "structure": {"cell": {"a": 7.392, "b": 12.582, "c": 8.07, "beta": 91.67}, "sites": [["N", "2a", 0.013, 0, 0.3837], ["N", "2a", 0.3273, 0.718, 0.938], ["H", "2a", -0.0187, 0.072, 0.4352], ["H", "2a", 0.074, 0.4445, 0.5686], ["H", "2a", 0.021, 0.9202, 0.1581], ["H", "2a", 0.0461, 0.7072, 0.9133], ["H", "2a", 0.129, 0.046, 0.1621], ["H", "2a", 0.1721, 0.5314, 0.003], ["H", "2a", 0.1434, 0.9807, 0.4268], ["H", "2a", 0.1637, 0.6986, 0.725], ["H", "2a", 0.2813, 0.5179, 0.8129], ["H", "2a", 0.3294, 0.7001, 0.0638], ["H", "2a", 0.3305, 0.8, 0.9261], ["H", "2a", 0.4451, 0.6912, 0.8867], ["Ga", "2a", 0.3989, 0.4973, 0.3286], ["Ga", "2a", 0.4692, 0.2707, 0.5888], ["C", "2a", 0.0091, 0.0024, 0.1988], ["C", "2a", 0.1629, 0.5522, 0.8716], ["C", "2a", 0.1632, 0.6723, 0.8542], ["Se", "2a", 0.1529, 0.3741, 0.2803], ["Se", "2a", 0.1668, 0.0871, 0.7918], ["Se", "2a", 0.2662, 0.2638, 0.8188], ["Se", "2a", 0.2601, 0.6698, 0.3506], ["Se", "2a", 0.3173, 0.2149, 0.3336], ["Se", "2a", 0.4085, 0.9868, 0.9092], ["Se", "2a", 0.4522, 0.9551, 0.4145]], "relaxed_in": "r²SCAN+rVV10", "starting_structure": "a measured one from the Crystallography Open Database"}, "values": {"sites": {"N1": {"Vzz_1e21_V_per_m2": 1.54, "asymmetry": 0.81, "isotope": "14N", "quadrupole_coupling_size_MHz": 0.759, "highest_NQR_line_MHz": 0.723}, "N2": {"Vzz_1e21_V_per_m2": 1.71, "asymmetry": 0.16, "isotope": "14N", "quadrupole_coupling_size_MHz": 0.848, "highest_NQR_line_MHz": 0.671}, "H1": {"Vzz_1e21_V_per_m2": 3.09, "asymmetry": 0.05, "isotope": "2H", "quadrupole_coupling_size_MHz": 0.214, "highest_NQR_line_MHz": 0.163}, "H2": {"Vzz_1e21_V_per_m2": 2.91, "asymmetry": 0.02, "isotope": "2H", "quadrupole_coupling_size_MHz": 0.201, "highest_NQR_line_MHz": 0.152}, "H3": {"Vzz_1e21_V_per_m2": 2.68, "asymmetry": 0.08, "isotope": "2H", "quadrupole_coupling_size_MHz": 0.185, "highest_NQR_line_MHz": 0.142}, "H4": {"Vzz_1e21_V_per_m2": 2.63, "asymmetry": 0.09, "isotope": "2H", "quadrupole_coupling_size_MHz": 0.182, "highest_NQR_line_MHz": 0.14}, "H5": {"Vzz_1e21_V_per_m2": 2.65, "asymmetry": 0.06, "isotope": "2H", "quadrupole_coupling_size_MHz": 0.183, "highest_NQR_line_MHz": 0.14}, "H6": {"Vzz_1e21_V_per_m2": 2.69, "asymmetry": 0.05, "isotope": "2H", "quadrupole_coupling_size_MHz": 0.186, "highest_NQR_line_MHz": 0.142}, "H7": {"Vzz_1e21_V_per_m2": 2.51, "asymmetry": 0.02, "isotope": "2H", "quadrupole_coupling_size_MHz": 0.173, "highest_NQR_line_MHz": 0.131}, "H8": {"Vzz_1e21_V_per_m2": 2.6, "asymmetry": 0.09, "isotope": "2H", "quadrupole_coupling_size_MHz": 0.18, "highest_NQR_line_MHz": 0.139}, "H9": {"Vzz_1e21_V_per_m2": 2.56, "asymmetry": 0.04, "isotope": "2H", "quadrupole_coupling_size_MHz": 0.177, "highest_NQR_line_MHz": 0.135}, "H10": {"Vzz_1e21_V_per_m2": 2.63, "asymmetry": 0.03, "isotope": "2H", "quadrupole_coupling_size_MHz": 0.182, "highest_NQR_line_MHz": 0.138}, "H11": {"Vzz_1e21_V_per_m2": 2.74, "asymmetry": 0.03, "isotope": "2H", "quadrupole_coupling_size_MHz": 0.189, "highest_NQR_line_MHz": 0.143}, "H12": {"Vzz_1e21_V_per_m2": 2.9, "asymmetry": 0.04, "isotope": "2H", "quadrupole_coupling_size_MHz": 0.2, "highest_NQR_line_MHz": 0.152}, "Ga1": {"Vzz_1e21_V_per_m2": 1.65, "asymmetry": 0.72, "Vzz_axis": "at 84° to its shortest bond (to Se)", "isotope": "69Ga", "quadrupole_coupling_size_MHz": 6.82, "highest_NQR_line_MHz": 3.69}, "Ga2": {"Vzz_1e21_V_per_m2": -0.73, "asymmetry": 0.31, "Vzz_axis": "at 57° to its shortest bond (to Se)", "isotope": "69Ga", "quadrupole_coupling_size_MHz": 3.01, "highest_NQR_line_MHz": 1.53}, "C1": {"Vzz_1e21_V_per_m2": 4.11, "asymmetry": 0.26}, "C2": {"Vzz_1e21_V_per_m2": -1.05, "asymmetry": 0.93}, "C3": {"Vzz_1e21_V_per_m2": 3.89, "asymmetry": 0.16}, "Se1": {"Vzz_1e21_V_per_m2": 51.0, "asymmetry": 0.74}, "Se2": {"Vzz_1e21_V_per_m2": -69.1, "asymmetry": 0.31}, "Se3": {"Vzz_1e21_V_per_m2": 50.7, "asymmetry": 0.64}, "Se4": {"Vzz_1e21_V_per_m2": -24.5, "asymmetry": 0.33}, "Se5": {"Vzz_1e21_V_per_m2": 53.1, "asymmetry": 0.78}, "Se6": {"Vzz_1e21_V_per_m2": 46.3, "asymmetry": 0.71}, "Se7": {"Vzz_1e21_V_per_m2": -24.9, "asymmetry": 0.33}}}, "ground_state": {"method": "r²SCAN+rVV10", "program": "dft", "energy_above_hull_meV_per_atom": 16, "magnetic_order": "none"}, "notes_on_the_results": {"notes": ["By Löwdin's projections, Ga1's p orbital along the axis of Vzz holds 0.57 electrons, and the two across it 0.60 each on average; Ga2's p orbital along the axis of Vzz holds 0.59 electrons, and the two across it 0.58 each on average. These counts move charge from anions to cations, so they compare only between sites with like neighbours, and to about 0.03 electron. In our tests an imbalance of under 0.2 electron followed the gradient poorly.", "Where the asymmetry is near 1, Vzz's sign and axis say little.", "The remaining notes are on the crystal's structure and ground state.", "The crystal's relaxation moved far from the starting structure."]}, "run_times": {"this_property": ["r²SCAN+rVV10 single point with electric field gradients (52 atoms, 60 k-points): 26 s on 16 vCPUs (AMD EPYC).", "r²SCAN+rVV10 single point (52 atoms, 60 k-points): 1.7 min on 16 vCPUs (Intel Xeon).", "Together these used 34 vCPU-minutes."]}}